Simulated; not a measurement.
{"formula": "Li2Nb4O11", "space_group": "C2/m", "property": "infrared spectrum", "method": {"name": "r²SCAN+rVV10, from the harmonic vibrations at Γ and the Born charges, with the response to a field in r²SCAN", "program": "dft", "known_error": "In our tests of r²SCAN on 200 measured infrared and Raman lines of 41 crystals, half of the frequencies were within 1.6% and nine in ten within 7%, soft ones worst, but no intensity was compared with a measurement."}, "notes": ["By symmetry, the optical modes are 16Ag + 8Bg, seen in Raman spectra alone; and 8Au + 16Bu, seen in infrared spectra alone.", "Only a few kinds of bond are examined in naming a mode's motion, so it may also stretch others.", "The lines are at their harmonic, transverse frequencies, and a negative one is imaginary. Stability away from Γ wasn't calculated. Intensities are areas, averaged over directions and for a mole of the formula as it's written. A relative one has the largest as 100, and is null where symmetry forbids the line. Brackets give the direction of the field that is absorbed. Only the main shares of the kinetic energy are given.", "The remaining notes are on the crystal's structure and ground state.", "In a wide-gap oxide of Ti, V, Nb, Ta, Mo or W, the gap in r²SCAN+rVV10 is typically 0 to 15% below the measured edge of absorption, by our tests."], "caution": "Some of these results are doubtful; see the notes after them.", "structure": {"cell": {"a": 15.496, "b": 3.727, "c": 11.072, "beta": 133.59}, "sites": [["Li", "4i", 0.1476, 0, 0.8539], ["Nb", "4i", 0.1709, 0, 0.1832], ["Nb", "4i", 0.3867, 0, 0.6141], ["O", "2a", 0, 0, 0], ["O", "4i", 0.1585, 0, 0.3914], ["O", "4i", 0.2179, 0, 0.0765], ["O", "4i", 0.3433, 0, 0.4117], ["O", "4i", 0.3391, 0, 0.7653], ["O", "4i", 0.4564, 0, 0.2345]], "relaxed_in": "r²SCAN+rVV10", "starting_structure": "a calculated one from the Alexandria database"}, "values": {"infrared_active_lines": 24, "strongest_line_cm-1": null, "as_calculated_for_the_unstable_structure": {"strongest_line_cm-1": 554, "its_intensity_km_per_mol": 6173, "total_intensity_km_per_mol": 20733, "highest_polar_longitudinal_frequency_cm-1": 967, "lines": [{"frequency_cm-1": -160, "symmetry": "Au (∥ b)", "relative_intensity": 7, "raman_active": false, "kinetic_energy": "Li 88%"}, {"frequency_cm-1": -135, "symmetry": "Bg", "relative_intensity": null, "raman_active": true, "kinetic_energy": "Li 80%, O 19%"}, {"frequency_cm-1": 95, "symmetry": "Bg", "relative_intensity": null, "raman_active": true, "kinetic_energy": "Nb 79%"}, {"frequency_cm-1": 96, "symmetry": "Au (∥ b)", "relative_intensity": 3, "raman_active": false, "kinetic_energy": "O 58%, Nb 36%"}, {"frequency_cm-1": 112, "symmetry": "Ag", "relative_intensity": null, "raman_active": true, "kinetic_energy": "Nb 70%, O 26%"}, {"frequency_cm-1": 122, "symmetry": "Bg", "relative_intensity": null, "raman_active": true, "kinetic_energy": "O 54%, Nb 44%"}, {"frequency_cm-1": 129, "symmetry": "Bu (⊥ b)", "relative_intensity": 7, "raman_active": false, "kinetic_energy": "O 71%, Nb 23%"}, {"frequency_cm-1": 130, "symmetry": "Ag", "relative_intensity": null, "raman_active": true, "kinetic_energy": "Nb 53%, O 45%"}, {"frequency_cm-1": 140, "symmetry": "Bu (⊥ b)", "relative_intensity": 3, "raman_active": false, "kinetic_energy": "Nb 70%, O 29%"}, {"frequency_cm-1": 154, "symmetry": "Au (∥ b)", "relative_intensity": 1, "raman_active": false, "kinetic_energy": "O 70%, Nb 27%"}, {"frequency_cm-1": 173, "symmetry": "Bu (⊥ b)", "relative_intensity": 20, "raman_active": false, "kinetic_energy": "Li 58%, Nb 22%, O 20%"}, {"frequency_cm-1": 173, "symmetry": "Ag", "relative_intensity": null, "raman_active": true, "kinetic_energy": "Nb 51%, O 39%"}, {"frequency_cm-1": 194, "symmetry": "Bg", "relative_intensity": null, "raman_active": true, "kinetic_energy": "O 65%, Nb 34%"}, {"frequency_cm-1": 207, "symmetry": "Au (∥ b)", "relative_intensity": 0, "raman_active": false, "kinetic_energy": "O 69%, Nb 31%"}, {"frequency_cm-1": 209, "symmetry": "Ag", "relative_intensity": null, "raman_active": true, "kinetic_energy": "Li 54%, O 32%"}, {"frequency_cm-1": 213, "symmetry": "Bu (⊥ b)", "relative_intensity": 11, "raman_active": false, "kinetic_energy": "O 41%, Nb 30%, Li 29%"}, {"frequency_cm-1": 224, "symmetry": "Au (∥ b)", "relative_intensity": 19, "raman_active": false, "kinetic_energy": "O 75%, Nb 23%"}, {"frequency_cm-1": 225, "symmetry": "Ag", "relative_intensity": null, "raman_active": true, "kinetic_energy": "Nb 44%, O 29%, Li 27%"}, {"frequency_cm-1": 227, "symmetry": "Bg", "relative_intensity": null, "raman_active": true, "kinetic_energy": "O 76%, Nb 19%"}, {"frequency_cm-1": 229, "symmetry": "Bu (⊥ b)", "relative_intensity": 0, "raman_active": false, "kinetic_energy": "O 87%"}, {"frequency_cm-1": 245, "symmetry": "Bg", "relative_intensity": null, "raman_active": true, "kinetic_energy": "O 84%"}, {"frequency_cm-1": 262, "symmetry": "Bu (⊥ b)", "relative_intensity": 26, "raman_active": false, "kinetic_energy": "O 73%, Nb 18%"}, {"frequency_cm-1": 264, "symmetry": "Ag", "relative_intensity": null, "raman_active": true, "kinetic_energy": "O 58%, Nb 42%"}, {"frequency_cm-1": 267, "symmetry": "Bu (⊥ b)", "relative_intensity": 2, "raman_active": false, "kinetic_energy": "O 90%"}, {"frequency_cm-1": 273, "symmetry": "Au (∥ b)", "relative_intensity": 0, "raman_active": false, "kinetic_energy": "O 99%"}, {"frequency_cm-1": 283, "symmetry": "Ag", "relative_intensity": null, "raman_active": true, "kinetic_energy": "O 86%"}, {"frequency_cm-1": 301, "symmetry": "Ag", "relative_intensity": null, "raman_active": true, "kinetic_energy": "O 69%, Nb 22%"}, {"frequency_cm-1": 312, "symmetry": "Bu (⊥ b)", "relative_intensity": 3, "raman_active": false, "kinetic_energy": "O 88%"}, {"frequency_cm-1": 364, "symmetry": "Ag", "relative_intensity": null, "raman_active": true, "kinetic_energy": "O 95%"}, {"frequency_cm-1": 400, "symmetry": "Ag", "relative_intensity": null, "raman_active": true, "kinetic_energy": "O 78%, Nb 22%"}, {"frequency_cm-1": 432, "symmetry": "Bu (⊥ b)", "relative_intensity": 29, "raman_active": false, "kinetic_energy": "O 80%, Li 18%"}, {"frequency_cm-1": 455, "symmetry": "Ag", "relative_intensity": null, "raman_active": true, "kinetic_energy": "Li 69%, O 29%"}, {"frequency_cm-1": 470, "symmetry": "Bu (⊥ b)", "relative_intensity": 3, "raman_active": false, "kinetic_energy": "O 55%, Li 40%"}, {"frequency_cm-1": 485, "symmetry": "Bu (⊥ b)", "relative_intensity": 5, "raman_active": false, "kinetic_energy": "O 76%, Nb 22%"}, {"frequency_cm-1": 487, "symmetry": "Ag", "relative_intensity": null, "raman_active": true, "kinetic_energy": "O 86%"}, {"frequency_cm-1": 501, "symmetry": "Bu (⊥ b)", "relative_intensity": 0, "raman_active": false, "kinetic_energy": "O 76%, Li 16%"}, {"frequency_cm-1": 551, "symmetry": "Ag", "relative_intensity": null, "raman_active": true, "kinetic_energy": "O 66%, Nb 23%"}, {"frequency_cm-1": 554, "symmetry": "Au (∥ b)", "relative_intensity": 100, "raman_active": false, "kinetic_energy": "O 90%", "motion": "stretches Nb–O"}, {"frequency_cm-1": 571, "symmetry": "Bg", "relative_intensity": null, "raman_active": true, "kinetic_energy": "O 92%", "motion": "stretches Nb–O"}, {"frequency_cm-1": 666, "symmetry": "Au (∥ b)", "relative_intensity": 0, "raman_active": false, "kinetic_energy": "O 96%", "motion": "stretches Nb–O"}, {"frequency_cm-1": 690, "symmetry": "Bg", "relative_intensity": null, "raman_active": true, "kinetic_energy": "O 96%", "motion": "stretches Nb–O"}, {"frequency_cm-1": 691, "symmetry": "Bu (⊥ b)", "relative_intensity": 47, "raman_active": false, "kinetic_energy": "O 91%", "motion": "stretches Nb–O"}, {"frequency_cm-1": 755, "symmetry": "Ag", "relative_intensity": null, "raman_active": true, "kinetic_energy": "O 85%", "motion": "stretches Nb–O"}, {"frequency_cm-1": 812, "symmetry": "Bu (⊥ b)", "relative_intensity": 30, "raman_active": false, "kinetic_energy": "O 83%, Nb 16%", "motion": "stretches Nb–O"}, {"frequency_cm-1": 884, "symmetry": "Ag", "relative_intensity": null, "raman_active": true, "kinetic_energy": "O 90%", "motion": "stretches Nb–O"}, {"frequency_cm-1": 893, "symmetry": "Bu (⊥ b)", "relative_intensity": 13, "raman_active": false, "kinetic_energy": "O 86%", "motion": "stretches Nb–O"}, {"frequency_cm-1": 935, "symmetry": "Bu (⊥ b)", "relative_intensity": 4, "raman_active": false, "kinetic_energy": "O 92%", "motion": "stretches Nb–O"}, {"frequency_cm-1": 962, "symmetry": "Ag", "relative_intensity": null, "raman_active": true, "kinetic_energy": "O 85%", "motion": "stretches Nb–O"}]}}, "ground_state": {"method": "r²SCAN+rVV10", "program": "dft", "energy_above_hull_meV_per_atom": 100, "magnetic_order": "none"}, "notes_on_the_results": {"notes": ["No line or strength counts as a value, since the structure is unstable.", "The Born charges, as means over directions and each element's atoms, are 1.41 for Li, 5.37 for Nb and −2.21 for O. A line's dipole needn't follow from the mean Born charges, since their principal values run from 1.17 to 1.75 for Li, from 3.13 to 7.48 for Nb and from −6.40 to −0.54 for O.", "An imaginary frequency means that in r²SCAN+rVV10 the crystal would distort along that vibration. Moving the atoms along the vibration at 160i cm⁻¹ would lower the space group to C2.", "The remaining notes are on the crystal's structure and ground state.", "Another structure of this formula, one from the Materials Project in space group C2/c, lies 45 meV per atom below the crystal."]}, "run_times": {"this_property": ["r²SCAN+rVV10 finite-difference Γ-point phonons with their ground state (17 atoms, 48 k-points): 1.7 min on 16 vCPUs (AMD EPYC).", "r²SCAN DFPT permittivity and Born charges with their ground state (17 atoms, 48 k-points, further k-points of its own for the field's response): 15 s on 16 vCPUs (AMD EPYC).", "Together these used 31 vCPU-minutes."]}}